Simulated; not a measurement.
{"formula": "RbInSnF6", "space_group": "P312", "property": "band gap", "method": {"name": "HSE06, without phonons or spin–orbit coupling, but for the values that name the coupling", "program": "dft"}, "notes": ["HSE06's band edges were sought on its k-mesh, at points where the ground state's bands lie at or near their edges, and where its own levels pointed to a narrower gap. So a place that symmetry doesn't fix is usually taken from those bands, and is only rough.", "The change that spin–orbit coupling makes to the gap is from HSE06 made self-consistent with it.", "Coordinates of k are in the reciprocal axes of the conventional cell."], "values": {"band_gap_eV": 4.8, "gap_type": "indirect", "valence_top_at": "near k = (0.67, −0.33, 0.43)", "conduction_bottom_at": "A", "least_direct_gap_eV": 5.15, "least_direct_gap_at": "A", "band_gap_with_spin_orbit_eV": 4.77, "least_direct_gap_with_spin_orbit_eV": 5.12}, "structure": {"cell": {"a": 6.132, "c": 5.612}, "sites": [["Rb", "1a", 0, 0, 0], ["In", "1d", "1/3", "2/3", 0.5], ["Sn", "1f", "2/3", "1/3", 0.5], ["F", "6l", 0.0353, 0.3925, 0.2981]], "relaxed_in": "r²SCAN", "starting_structure": "a calculated one from the Alexandria database"}, "ground_state": {"method": "r²SCAN", "program": "dft", "energy_above_hull_meV_per_atom": 93, "band_gap_eV": 3.95, "band_gap_with_spin_orbit_eV": 3.91, "magnetic_order": "none"}, "notes_on_the_results": {"on_the_method": {"known_error": "In our tests on ten ionic halides to which it gave 4 to 6 eV, HSE06 was 1.1 to 2.6 eV narrower than the measured band gap."}}, "run_times": {"this_property": ["HSE06 single point with band energies, 2 runs (9 atoms): 21 s (3×3×3 k-mesh, bands at 2 k-points) and 26 s (36 k-points, bands at 5 k-points) on 16 vCPUs (Intel Xeon).", "HSE06+SOC single point with band energies (9 atoms, 3×3×3 k-mesh, bands at 2 k-points): 1.9 min on 16 vCPUs (Intel Xeon).", "Together these used 43 vCPU-minutes."]}}